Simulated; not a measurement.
{"formula": "ZnS", "space_group": "P3m1", "property": "vacancy", "of": {"defect": "Zn vacancy", "site": ["Zn", "1c", "2/3", "1/3", 0.3003], "charge": 0}, "method": {"name": "r²SCAN supercell, relaxed in a fixed cell", "program": "dft", "known_error": "In 25 pure metals the vacancy's energy was 0.3 eV from the measured one on average and up to 1.1 eV off, and five vacancies other than O's in compounds with a gap were 0.2 to 1.1 eV too low; no alloy or metallic compound was checked, and of magnetic compounds only two oxides, whose O vacancies were 0.3 and 0.9 eV too high."}, "notes": ["It is in a supercell of 140 atoms that repeats every 10.1 Å.", "In the compound the chemical potential of Zn is at most its element's, and wherever it is lower, the vacancy costs less by as much.", "Only the neutral defect was calculated, though in a crystal with a gap a charged one may cost less.", "An element's sites are numbered in the order in which the structure lists them.", "The remaining notes are on the crystal's structure and ground state.", "The gap in r²SCAN is typically 20 to 30% too narrow, by our tests."], "caution": "Some of these results are doubtful; see the notes after them.", "structure": {"cell": {"a": 3.81, "c": 31.133}, "sites": [["Zn", "1a", 0, 0, 0], ["Zn", "1a", 0, 0, 0.2002], ["Zn", "1a", 0, 0, 0.4004], ["Zn", "1a", 0, 0, 0.7002], ["Zn", "1b", "1/3", "2/3", 0.1001], ["Zn", "1b", "1/3", "2/3", 0.5003], ["Zn", "1b", "1/3", "2/3", 0.8001], ["Zn", "1c", "2/3", "1/3", 0.3003], ["Zn", "1c", "2/3", "1/3", 0.6002], ["Zn", "1c", "2/3", "1/3", 0.9001], ["S", "1a", 0, 0, 0.0749], ["S", "1a", 0, 0, 0.2751], ["S", "1a", 0, 0, 0.4753], ["S", "1a", 0, 0, 0.7751], ["S", "1b", "1/3", "2/3", 0.1752], ["S", "1b", "1/3", "2/3", 0.5752], ["S", "1b", "1/3", "2/3", 0.8751], ["S", "1c", "2/3", "1/3", 0.3753], ["S", "1c", "2/3", "1/3", 0.6752], ["S", "1c", "2/3", "1/3", 0.975]], "relaxed_in": "r²SCAN", "starting_structure": "a calculated one from the Materials Project"}, "values": {"formation_energy_with_its_atom_put_in_its_element_eV": 4.66, "the_same_with_no_atom_moved_eV": 4.79, "element_as": "hcp Zn (space group P6_3/mmc)", "change_of_net_moment_muB": null}, "ground_state": {"method": "r²SCAN", "program": "dft", "energy_above_hull_meV_per_atom": 0, "magnetic_order": "none"}, "notes_on_the_results": {"notes": ["Of the sites that DFT relaxed, the cheapest is Zn8.", "Relaxing moves the nearest atoms: 4 S by 0.05 Å inwards on average.", "It has a moment of 1.47 μB. This cell's electrons don't divide between the spins in whole numbers, as a lone defect's would, so its moment is unsure. The crystal's gap in r²SCAN is 2.72 eV, and the vacancy leaves 2.0 empty states about 0.1 eV above the valence band.", "A learned potential (PET-OMat) gave DFT its first guesses, and found no other low minimum by pushing the atoms around this vacancy. Six further starting structures for DFT, on three of the sites, had a new bond between two of the vacancy's anions. Those gave no clearly lower form. Also relaxed: Zn4 from its first guess, at the same energy (its largest move is Zn's 0.08 Å); Zn5, at the same energy (its largest move is Zn's 0.08 Å); Zn7 from its first guess, at the same energy (its largest move is Zn's 0.08 Å); Zn9 from its first guess, at the same energy; Zn3, at the same energy; Zn10, at the same energy; Zn6, at the same energy; Zn1, 0.01 eV higher; Zn2, 0.01 eV higher; Zn4 from a starting structure with bonded anions, 0.14 eV higher; Zn7 from a starting structure with bonded anions, 0.14 eV higher; Zn9 from a starting structure with bonded anions, 0.14 eV higher; and 3 more. A hybrid might put the form with bonded anions lowest, since a functional without exact exchange favours holes that are spread out. HSE with 34.5% exact exchange and spin–orbit coupling puts the Te–Te pair of CdTe's Cd vacancy 0.52 eV under the tetrahedral form (Kavanagh et al., arXiv:2103.00984)."]}, "run_times": {"this_property": ["Choice of a supercell: 2 s on 16 vCPUs (AMD EPYC).", "The learned potential PET-OMat, relaxations of a supercell with a vacancy (139 atoms, 10 defect positions): 2.5 min on 16 vCPUs (AMD EPYC).", "r²SCAN relaxation in a fixed cell, 27 runs (4 k-points): from 42 s (139 atoms, 4 steps) to 2.7 min (139 atoms, 7 steps) on 16 vCPUs (Intel Xeon), summing to 44 min.", "r²SCAN single point, 53 runs: from 18 s (20 atoms, 63 k-points) to 4.6 min (139 atoms, 9 k-points, spin-polarised) on 16 vCPUs (Intel Xeon), summing to 2.0 h.", "r²SCAN single point (20 atoms, 28 k-points): 25 s on 4 vCPUs (Intel Xeon).", "Together these used 44 vCPU-hours.", "Its runs, timed or not, include those on the perfect crystal, but not any shared ones behind its element's energy."]}}